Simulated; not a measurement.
{"series": "Ions by the loss of CO from FeIₙ(CO)2, in the gas", "what_changes": "the number of I ligands, n", "about": "These values are gathered from the members' own records, and the series may have further members that aren't given here. A pair of members is compared in the methods that have both. The methods disagree on it if two put it in opposite orders, each by more than any stated margin, and it's otherwise too close to tell if one is within that margin. Signs are counted likewise. A percentage is null where the mean size is within the margin. Agreement between methods doesn't show that they're right.", "quantities": [{"quantity": "the threshold at 0 K of dissociative ionisation, in eV", "methods_and_checks": ["A threshold is the least energy that an electron has to bring for the parts at rest, with no barrier or resonance calculated, and a negative one means that the step gives out energy. Single points in PySCF, in a triple-zeta basis with diffuse functions (quadruple zeta for CCSD(T)), on ωB97X-D3(BJ) structures, with a shared spin–orbit shift and, unless the value is vertical, zero-point energy. A member may never have been made. Each ion has the lowest form that any start reached. Other isomers weren't searched for, and may lie lower. The check that follows covers only the members that are marked as within it. On 16 measured thresholds of dissociative ionisation (of halomethanes, three hydrides and three carbonyls), ωB97M-V is off by a mean of 0.25 eV (2.1%), which passes the limit of 3% that was set beforehand, as do its trends."], "members": [{"member": "e⁻ + Fe(CO)2 → Fe(CO)⁺ + CO + 2 e⁻", "note": "ωB97M-V is 0.59 eV from CCSD(T) for this value, so the main value is unsure. CCSD(T) is unsure, since its triples move it by 0.94 eV for this value. Its own record has more doubts.", "ωB97M-V": 7.75, "PBE0-D3(BJ)": 8.15, "r²SCAN-D4": 8.6, "B2GP-PLYP-D3(BJ)": 8.51, "CCSD(T)": 8.35}, {"member": "e⁻ + FeI(CO)2 → FeI(CO)⁺ + CO + 2 e⁻", "ωB97M-V": 8.77, "PBE0-D3(BJ)": 9.0, "r²SCAN-D4": 9.51, "B2GP-PLYP-D3(BJ)": 8.93, "CCSD(T)": 8.8}, {"member": "e⁻ + FeI2(CO)2 → FeI2(CO)⁺ (rearranged) + CO + 2 e⁻", "note": "FeI2(CO)⁺ has 1 new I–I contact at a bonding distance (3.16 Å). So this value isn't comparable with an intact ion's. The methods disagree on the spin of FeI2(CO)2: the triplet is lower in r²SCAN-D4, by up to 0.05 eV. The relaxed FeI2(CO)2 is taken as the quintet in every method. In ωB97M-V, FeI2(CO)⁺ is a mixture of spins (⟨S²⟩ is 4.52, against 3.75 for a pure quartet), and no energy is corrected for that.", "ωB97M-V": 9.5, "PBE0-D3(BJ)": 9.52, "r²SCAN-D4": 9.71, "B2GP-PLYP-D3(BJ)": 9.51, "CCSD(T)": 9.61}], "agreement": {"margin": 0.05, "all methods": {"on_each_member's_sign": {"agree": 3, "disagree": 0}, "on_each_pair's_order": {"agree": 3, "disagree": 0}}, "PBE0-D3(BJ) against ωB97M-V": {"on_each_member's_sign": {"agree": 3, "disagree": 0}, "on_each_pair's_order": {"agree": 3, "disagree": 0}, "mean_difference": 0.217, "mean_absolute_difference_as_percent_of_the_mean_size": 2.5, "mean_absolute_difference_in_changes_between_members_as_percent_of_their_mean_size": 21.7}, "r²SCAN-D4 against ωB97M-V": {"on_each_member's_sign": {"agree": 3, "disagree": 0}, "on_each_pair's_order": {"agree": 3, "disagree": 0}, "mean_difference": 0.6, "mean_absolute_difference_as_percent_of_the_mean_size": 6.9, "mean_absolute_difference_in_changes_between_members_as_percent_of_their_mean_size": 36.6}, "B2GP-PLYP-D3(BJ) against ωB97M-V": {"on_each_member's_sign": {"agree": 3, "disagree": 0}, "on_each_pair's_order": {"agree": 3, "disagree": 0}, "mean_difference": 0.31, "mean_absolute_difference_as_percent_of_the_mean_size": 3.6, "mean_absolute_difference_in_changes_between_members_as_percent_of_their_mean_size": 42.9}, "CCSD(T) against ωB97M-V": {"on_each_member's_sign": {"agree": 3, "disagree": 0}, "on_each_pair's_order": {"agree": 3, "disagree": 0}, "mean_difference": 0.247, "mean_absolute_difference_as_percent_of_the_mean_size": 2.8, "mean_absolute_difference_in_changes_between_members_as_percent_of_their_mean_size": 32.6}}}, {"quantity": "the threshold at 0 K of dissociative attachment, with the electron on what remains, in eV", "methods_and_checks": ["A threshold is the least energy that an electron has to bring for the parts at rest, with no barrier or resonance calculated, and a negative one means that the step gives out energy. Single points in PySCF, in a triple-zeta basis with diffuse functions (quadruple zeta for CCSD(T)), on ωB97X-D3(BJ) structures, with a shared spin–orbit shift and, unless the value is vertical, zero-point energy. A member may never have been made. Each ion has the lowest form that any start reached. Other isomers weren't searched for, and may lie lower. Thresholds of attachment aren't checked against measurements."], "members": [{"member": "e⁻ + Fe(CO)2 → Fe(CO)⁻ + CO", "note": "In the reference determinant of CCSD(T), Fe(CO)2 is a mixture of spins (⟨S²⟩ is 2.26, against 2.00 for a pure triplet), which makes CCSD(T) and B2GP-PLYP-D3(BJ) less sure. In ωB97M-V, Fe(CO)⁻ is a mixture of spins (⟨S²⟩ is 4.17, against 3.75 for a pure quartet), and no energy is corrected for that.", "ωB97M-V": 0.48, "PBE0-D3(BJ)": 0.6, "r²SCAN-D4": 0.64, "B2GP-PLYP-D3(BJ)": 1.18, "CCSD(T)": 0.45}, {"member": "e⁻ + FeI(CO)2 → FeI(CO)⁻ + CO", "note": "In ωB97M-V, FeI(CO)⁻ is a mixture of spins (⟨S²⟩ is 2.41, against 2.00 for a pure triplet), and no energy is corrected for that.", "ωB97M-V": -0.72, "PBE0-D3(BJ)": -0.56, "r²SCAN-D4": -0.44, "B2GP-PLYP-D3(BJ)": -0.48, "CCSD(T)": -0.98}, {"member": "e⁻ + FeI2(CO)2 → FeI2(CO)⁻ + CO", "note": "The methods disagree on the spin of FeI2(CO)2: the triplet is lower in r²SCAN-D4, by up to 0.05 eV. The relaxed FeI2(CO)2 is taken as the quintet in every method. In the reference determinant of B2GP-PLYP-D3(BJ), FeI2(CO)⁻ is a mixture of spins (⟨S²⟩ is 4.12, against 3.75 for a pure quartet), which makes B2GP-PLYP-D3(BJ) less sure.", "ωB97M-V": -2.2, "PBE0-D3(BJ)": -2.14, "r²SCAN-D4": -2.2, "B2GP-PLYP-D3(BJ)": -2.43, "CCSD(T)": -2.2}], "agreement": {"margin": 0.05, "all methods": {"on_each_member's_sign": {"agree": 3, "disagree": 0}, "on_each_pair's_order": {"agree": 3, "disagree": 0}}, "PBE0-D3(BJ) against ωB97M-V": {"on_each_member's_sign": {"agree": 3, "disagree": 0}, "on_each_pair's_order": {"agree": 3, "disagree": 0}, "mean_difference": 0.113, "mean_absolute_difference_as_percent_of_the_mean_size": 10.0, "mean_absolute_difference_in_changes_between_members_as_percent_of_their_mean_size": 3.7}, "r²SCAN-D4 against ωB97M-V": {"on_each_member's_sign": {"agree": 3, "disagree": 0}, "on_each_pair's_order": {"agree": 3, "disagree": 0}, "mean_difference": 0.147, "mean_absolute_difference_as_percent_of_the_mean_size": 12.9, "mean_absolute_difference_in_changes_between_members_as_percent_of_their_mean_size": 10.4}, "B2GP-PLYP-D3(BJ) against ωB97M-V": {"on_each_member's_sign": {"agree": 3, "disagree": 0}, "on_each_pair's_order": {"agree": 3, "disagree": 0}, "mean_difference": 0.237, "mean_absolute_difference_as_percent_of_the_mean_size": 34.4, "mean_absolute_difference_in_changes_between_members_as_percent_of_their_mean_size": 34.7}, "CCSD(T) against ωB97M-V": {"on_each_member's_sign": {"agree": 3, "disagree": 0}, "on_each_pair's_order": {"agree": 3, "disagree": 0}, "mean_difference": -0.0967, "mean_absolute_difference_as_percent_of_the_mean_size": 8.5, "mean_absolute_difference_in_changes_between_members_as_percent_of_their_mean_size": 9.7}}}]}